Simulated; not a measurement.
{"formula": "KTbSiS4", "space_group": "P2_1", "property": "effective masses", "method": {"name": "r²SCAN+rVV10 without spin–orbit coupling or phonons, as the bare bands' conductivity masses, averaged over each edge's carriers at 300 K", "program": "Our DFT code and BoltzTraP2 26.3.1", "known_error": "We have no test with 4f electrons in the core, and in our tests against HSE06 with spin–orbit coupling, r²SCAN's mean masses were 8% off for the electrons of 12 semiconductors and 13% off for the holes of nine, which were mostly too light."}, "notes": ["A carrier's mass is the harmonic mean over directions.", "The distance to the next band is the least at one k-point, among the states within 0.1 eV of the edge.", "Real 4f levels, which are left out, can lie within the gap, and then take the place of a band edge.", "Coordinates of k are in the reciprocal axes of the conventional cell.", "The remaining notes are on the crystal's structure and ground state.", "Tb is calculated as trivalent, with its 4f electrons held in the core, so their moment and levels are left out. Its PAW file is pslibrary's, regenerated with an added f projector that was set by agreement with VASP.", "The gap in r²SCAN+rVV10 is usually too narrow, but the 4f levels that are left out, above all Pr's and Tb's, can really lie inside a wide gap, and make the real one narrower still."], "caution": "Some of these results are doubtful; see the notes after them.", "structure": {"cell": {"a": 6.371, "b": 6.569, "c": 8.494, "beta": 107.85}, "sites": [["K", "2a", 0.2314, 0, 0.4353], ["Tb", "2a", 0.2705, 0.0184, 0.9492], ["Si", "2a", 0.2815, 0.4836, 0.1788], ["S", "2a", 0.082, 0.4333, 0.9313], ["S", "2a", 0.0856, 0.484, 0.3368], ["S", "2a", 0.4805, 0.7496, 0.2078], ["S", "2a", 0.4774, 0.749, 0.7748]], "relaxed_in": "r²SCAN+rVV10", "starting_structure": "a calculated one from the Open Quantum Materials Database"}, "values": {"electron_mass_mₑ": 1.3, "electron_masses_by_direction_mₑ": {"along b": 0.85, "at 6° from a": 1.1, "at 6° from the normal to the ab plane": 5.4}, "electron_density_of_states_mass_mₑ": 2.1, "effective_density_of_conduction_states_at_300_K_per_cm3": 7.7e+19, "conduction_bottom_at": "near k = (0.44, 0, −0.14)", "distance_to_the_next_conduction_band_eV": 0.45, "hole_mass_mₑ": 1.4, "hole_masses_by_direction_mₑ": {"along b": 0.56, "at 2° from [10−1]": 4.7, "at 15° from [101]": 11}, "hole_density_of_states_mass_mₑ": 4.1, "effective_density_of_valence_states_at_300_K_per_cm3": 2.1e+20, "valence_top_at": "zone-boundary point k = (0.5, 0, −0.5)", "distance_to_the_next_valence_band_eV": 0.03}, "ground_state": {"method": "r²SCAN+rVV10", "program": "our DFT code", "energy_above_hull_meV_per_atom": 0, "magnetic_order_without_4f_moments": "none"}, "notes_on_the_results": {"notes": ["HSE06 puts the valence top at Γ, so the holes' masses may differ from these.", "The remaining notes are on the crystal's structure and ground state.", "Learned potentials relaxed some other structures of this formula and put them higher, and DFT didn't calculate them, so one may still be lower."]}, "run_times": {"this_property": ["Our DFT code, r²SCAN+rVV10 single point with band energies, 6 runs (14 atoms, 30 k-points): from 9 s (bands at 53 k-points) to 49 s (bands at 320 k-points) on 16 vCPUs, summing to 2.4 min.", "Our DFT code, r²SCAN+rVV10 single point with band energies (14 atoms, 30 k-points, bands at 2 k-points): 27 s on 4 vCPUs (Intel Xeon).", "BoltzTraP2, band interpolation and Boltzmann transport (14 atoms, 7 bands, 813 irreducible k-points): 26 s on 4 vCPUs (AMD EPYC).", "Together these used 42 vCPU-minutes."]}}